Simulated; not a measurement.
{"material": "amorphous Hf₅₀Si₂₄Ba₁₅Ti₁₁ oxide", "nominal_atomic_percent": {"Ba": 5.26, "Hf": 17.54, "O": 64.91, "Si": 8.42, "Ti": 3.86}, "how_its_cells_were_made": "The learned potential PET-MAD-S 1.6 cooled 6 melts of about 99 atoms (starting temperature 4300 to 4500 K) at 94 to 98 K/ps, with its pressure corrected to DFT's, to 45% of their starting temperature, and then to 300 K in a few ps. VASP, in r²SCAN+rVV10 without spin, then relaxed each glass's atoms and volume at 0 K. Springs kept the hot anions from pairing. So fast a quench leaves more disorder than a real glass has, and the composition may really crystallise or unmix.", "cell": "Number 5 of 6. One cell's values scatter about the glass's.", "atoms_in_the_cell": {"Ba": 5, "Hf": 17, "O": 63, "Si": 8, "Ti": 4}, "structure": {"method": "A learned potential's quench, last relaxed in r²SCAN+rVV10 by our DFT code.", "cubic_cell_side_angstrom": 10.86, "positions_angstrom": {"Ba": [[10.02, 6.77, 3.16], [6.59, 2.24, 0.36], [10.75, 2.08, 10.77], [2.93, 9.73, 4.91], [6.94, 9.75, 8.83]], "Hf": [[6.68, 7.92, 4.89], [6.51, 2.92, 6.32], [1.45, 5.85, 6.53], [3.49, 4.25, 1.18], [9.1, 6.82, 7.53], [5.5, 9.75, 2.08], [1.35, 5.89, 9.97], [3.2, 5.91, 3.92], [2.22, 8.51, 1.42], [4.38, 7.21, 10.02], [9.31, 9.64, 5.95], [3.58, 2.79, 5.57], [3.65, 3.83, 8.96], [1.23, 8.78, 8.13], [0.9, 2.89, 3.62], [6.35, 4.95, 3.58], [0.47, 1.32, 6.29]], "O": [[5.31, 1.11, 5.45], [6.55, 4.89, 6.98], [5.32, 3.65, 4.77], [7.29, 10.05, 5.39], [7.65, 1.78, 4.86], [2.2, 7.67, 6.65], [4.36, 5.85, 8.48], [9.73, 1.59, 2.69], [2.6, 10.29, 8.5], [1.51, 1.63, 2.0], [6.37, 7.33, 10.32], [8.04, 4.21, 5.07], [7.43, 6.58, 3.6], [4.74, 5.27, 2.46], [1.19, 9.48, 2.83], [9.64, 9.68, 3.95], [10.13, 5.23, 6.45], [7.36, 3.54, 2.55], [3.34, 5.1, 5.92], [10.18, 4.08, 3.13], [10.52, 5.29, 10.7], [1.27, 6.06, 4.58], [10.1, 2.74, 5.27], [2.15, 3.97, 10.55], [2.29, 10.21, 0.27], [6.49, 0.4, 3.0], [0.02, 9.53, 9.52], [0.94, 1.6, 8.3], [4.03, 2.31, 1.47], [8.54, 3.66, 10.67], [1.93, 4.84, 8.28], [2.98, 7.62, 3.08], [2.69, 1.14, 6.61], [5.33, 8.99, 3.92], [4.83, 4.18, 10.49], [10.13, 10.31, 1.1], [2.3, 4.31, 2.89], [6.89, 1.44, 7.69], [0.36, 7.87, 0.71], [8.79, 7.66, 5.56], [2.3, 7.69, 9.5], [8.48, 5.89, 9.12], [7.05, 8.51, 1.7], [0.72, 0.84, 4.38], [2.89, 6.27, 0.52], [9.02, 8.77, 7.76], [3.46, 1.72, 9.26], [5.41, 10.78, 0.13], [1.56, 3.19, 5.58], [0.17, 6.89, 8.14], [3.65, 10.67, 2.47], [8.73, 1.13, 9.46], [4.63, 3.11, 7.31], [8.7, 3.16, 7.4], [5.17, 6.4, 4.84], [6.22, 7.56, 6.85], [9.37, 0.72, 6.89], [4.58, 8.92, 9.07], [8.27, 6.16, 0.89], [4.2, 8.62, 0.74], [0.47, 10.0, 6.49], [8.75, 8.48, 10.63], [3.08, 1.9, 3.88]], "Si": [[8.48, 1.58, 7.98], [3.1, 1.32, 2.36], [10.26, 9.08, 0.06], [2.46, 1.01, 8.23], [9.3, 3.91, 6.06], [7.57, 7.59, 0.5], [6.6, 0.54, 4.62], [8.9, 5.19, 10.53]], "Ti": [[8.77, 2.87, 3.49], [5.2, 6.0, 6.79], [3.84, 10.18, 10.23], [10.69, 10.68, 2.9]]}}, "density": {"method": "The volume that VASP's r²SCAN+rVV10 gave after the learned potential's quench.", "known_error": "It was 4% from the measured density (root mean square) in 45 oxide glasses and dense films.", "g_per_cm3": 6.67}, "thermal_conductivity": {"method": "Calculated by the harmonic theory of Allen and Feldman, in r²SCAN+rVV10 without spin, by our plane-wave PAW DFT code. That relaxed the cell's atoms again at its volume, to 0.003 eV/Å, and found its force constants by perturbation theory, at 500 eV and Γ. They were interpolated to 4×4×4 wavevectors, with the long-ranged forces of the Born charges. A mode's diffusivity sums its couplings to the others by the heat flux, and we gave that sum's delta function a Gaussian's standard deviation of 1.2 meV, which is four spacings of the lower half of the modes. The modes have Bose–Einstein statistics, and the structure is frozen at every temperature. Anharmonicity, the long free paths of sound waves, any electrons' heat and a film's interfaces are left out.", "known_error": "It usually reads low, and it failed its check on films. For about 55 bulk oxide glasses at room temperature, it gave a median 0.8 of the measured value, and 0.65 to 1.1 for eight in ten. About a quarter of those were measured as diffusivities, which we multiplied by our own heat capacities. For 19 oxide and nitride films the median was 0.8 too, but that range was 0.5 to 1.6, and it predicted the changes between one laboratory's films no better than assuming none. In–Zn and In–Ga–Zn oxides read 0.45 to 0.75, and no oxide of Hf or Zr could be checked. Other temperatures are nearly unchecked, and the cold values can be much lower still, as Si₃N₄'s was at 100 K.", "at_300_k_w_per_m_k": 0.633, "along_x_y_and_z_at_300_k_w_per_m_k": [0.637, 0.637, 0.625], "by_temperature_w_per_m_k": {"100 K": 0.321, "150 K": 0.435, "200 K": 0.521, "250 K": 0.586, "300 K": 0.633, "400 K": 0.695, "500 K": 0.73, "600 K": 0.752}}, "dielectric_response": {"method": "Perturbation theory in r²SCAN+rVV10 by our DFT code, on a shifted 2×2×2 mesh, with the ions' part from the harmonic modes at Γ. One soft mode can dominate that part in a cell.", "known_error": "These weren't themselves checked against measurements. In 356 oxide cells both constants were a median 2% above those of a method in VASP, whose static constant erred by about 25% against measured oxides. That one was 1.6 to 1.8 times too high for five of nine films with much La or Zr, and only 0.4 to 0.6 of the four highest measured constants, those of Nb₂O₅, SrTa₂O₆, LaLuO₃ and a bismuth borate.", "electronic_dielectric_constant": 3.74, "static_dielectric_constant": 16.0, "mean_born_charges_e": {"Ba": 2.88, "Hf": 4.75, "O": -2.23, "Si": 3.46, "Ti": 4.38}}, "run_times": ["r²SCAN+rVV10 relaxation, perturbation theory with a field and Allen–Feldman sums in our DFT code (97 atoms): 656 s on 16 vCPUs (AMD EPYC)."]}